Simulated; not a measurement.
{"formula": "YSc2IrO8", "space_group": "Cmmm", "property": "relaxed structure and formation energy", "method": {"name": "r²SCAN", "program": "The DFT code, and the DFT code for spin–orbit coupling, in r²SCAN's locally collinear form", "known_error": "On oxides and halides in our tests, it missed measured formation enthalpies by 0.07 eV per atom and volumes by 1% on average. Its competing phases and elements may have used any of our builds. Put on one zero, their energies agreed within 0.13 meV per atom in nine of ten, but about one magnetic run in fifty ended in another state."}, "notes": ["A learned potential took the relaxation's first steps, and DFT finished it. No distortion of lower symmetry was looked for, except any that an order of spins or orbitals brings, so the crystal may be unstable against one.", "The values with spin–orbit coupling rest on a further run, with no atom moved and the spins started along c. All the others leave it out.", "The hull is built from a list of measured and predicted phases of these elements, in the same method. Most of those were relaxed by a learned potential and then loosely by DFT, which in a few left the potential's cell as it was.", "In our tests the cohesive energies of 22 transition metals missed by 0.4 eV per atom on average, and a compound carries its elements' errors in proportion.", "A label such as O1 counts that element's sites, in the structure's order.", "The formation energy is relative to hcp Y (ferromagnetic in r²SCAN, unlike the real metal; the moments lower that metal by about 40 meV per Y atom), hcp Sc (ferromagnetic in r²SCAN, unlike the real metal; the moments lower that metal by about 40 meV per Sc atom), fcc Ir and O₂ molecules.", "Our list of phases has no other structure of this formula, so none was compared.", "Without a U, r²SCAN can turn an insulating oxide or halide with moments into a metal.", "The magnetic orders were compared without spin–orbit coupling, which is strong on Ir, and can change which is lowest.", "r²SCAN can give a metal moments that are too large, or that the real one lacks, and can choose the wrong order."], "caution": "Some of these results are doubtful; see the notes after them.", "values": {"formation_energy_eV_per_atom": -2.558, "energy_above_hull_meV_per_atom": 111, "cohesive_energy_eV_per_atom": 6.06, "band_gap_eV": 0.0, "states_at_fermi_level_per_eV_per_atom": 0.18, "unenhanced_sommerfeld_coefficient_mJ_per_K2_per_mol_of_atoms": 0.42, "density_g_per_cm3": 5.52, "volume_Å3_per_atom": 12.51, "magnetic_order": "antiferromagnetic", "kind_of_order_is_decided_in_this_method": true, "net_moment_μB_per_formula_unit": 0.0, "formation_energy_with_spin_orbit_eV_per_atom": -2.566, "band_gap_with_spin_orbit_eV": 0.0, "states_at_fermi_level_with_spin_orbit_per_eV_per_atom": 0.16, "dimensions_of_bonding": 3, "is_polar": false, "nearest_neighbours_Å": {"Ir–O": 1.9, "Sc–O": 2.01, "Y–O": 2.15}, "neighbours": {"Y": "6 O (2 at 2.15 and 4 at 2.29 Å) [YO₆ octahedron, angles 70 to 110°]", "Sc": "6 O (2 at 2.01, 2 at 2.10 and 2 at 2.25 Å) [ScO₆ octahedron, uneven bonds, angles 77 to 99°]", "Ir": "6 O at 1.90 Å [IrO₆ octahedron]", "O1": "2 Sc at 2.01 Å and 1 Y at 2.15 Å", "O2": "1 Ir at 1.90 Å and 2 Sc at 2.25 Å", "O3": "1 Ir at 1.90 Å, 1 Sc at 2.10 Å and 1 Y at 2.29 Å"}, "shortest_distances_of_other_pairs_Å": {"Sc–Sc": 3.15, "Y–Ir": 3.24, "Y–Sc": 3.75, "Sc–Ir": 3.79}, "lowest_mixture_of_other_formulas": [{"formula": "Sc2O3", "space_group": "Ia-3", "share_of_atoms": 0.417, "formation_energy_eV_per_atom": -3.857, "structure_is_from": "the Materials Project"}, {"formula": "Y3IrO7", "space_group": "Cmcm", "share_of_atoms": 0.306, "formation_energy_eV_per_atom": -2.945, "structure_is_from": "Alexandria"}, {"formula": "IrO2", "space_group": "P4_2/mnm", "share_of_atoms": 0.167, "formation_energy_eV_per_atom": -0.949, "structure_is_from": "the Materials Project"}, {"formula": "O2", "space_group": "C2/m", "share_of_atoms": 0.111, "formation_energy_eV_per_atom": -0.028, "structure_is_from": "the Materials Project"}], "energy_above_that_mixture_meV_per_atom": 111}, "structure": {"cell": {"a": 6.802, "b": 6.812, "c": 6.48}, "sites": [["Y", "2a", 0, 0, 0], ["Sc", "4l", 0, 0.5, 0.2427], ["Ir", "2d", 0, 0, 0.5], ["O", "4i", 0, 0.3161, 0], ["O", "4j", 0, 0.2788, 0.5], ["O", "8o", 0.1939, 0, 0.2895]], "relaxed_in": "r²SCAN", "before_relaxation": {"source": "a calculated one from the Alexandria database", "space_group": "Cmmm", "cell": {"a": 6.879, "b": 6.887, "c": 6.531}, "sites": [["Y", "2a", 0, 0, 0], ["Sc", "4l", 0, 0.5, 0.242], ["Ir", "2d", 0, 0, 0.5], ["O", "4i", 0, 0.3165, 0], ["O", "4j", 0, 0.2783, 0.5], ["O", "8o", 0.1951, 0, 0.2874]]}}, "notes_on_the_results": {"notes": ["The states at the Fermi level are averaged over about 0.1 eV. Its bands overlap so little that this average may be what gives it most of them, so they and the Sommerfeld coefficient are only rough.", "Through its 6 O, Y shares edges with 2 Ir, and corners with 8 Sc. Through its 6 O, Sc shares edges with 2 Sc, and corners with 4 Y and 4 Ir. Through its 6 O, Ir shares edges with 2 Y, and corners with 8 Sc.", "Any gap is under 0.05 eV, as the valence and conduction bands touch or nearly do.", "With spin–orbit coupling it has no gap, as the valence and conduction bands overlap by at least 0.03 eV. Without it there is none, as they overlap by at least 0.02 eV. The two overlaps come from different k-points, so a change in them needn't all be the coupling's.", "With spin–orbit coupling, Ir's spin density can point many ways within each atom, and r²SCAN has no unique form for that. The run with it takes the locally collinear form, which follows the spin's direction at each point. The gap and Ir's spin can depend strongly on that choice, and on the code. The projected form, which is the DFT code's default and takes only the spin along one axis, tends to give narrower gaps, and the multicollinear form wider ones. None is known to be the most accurate. We haven't tested this form's energies or densities of states against another code."]}, "run_times": {"relaxation_and_ground_state": ["The learned potential PET-MAD, first guess at the structure, which DFT may not use (12 atoms): 14 s on 4 vCPUs (AMD EPYC).", "r²SCAN single point, 6 runs (12 atoms): from 8 s (192 k-points, light settings) to 19 s (256 k-points, spin-polarised, light settings) on 4 vCPUs (AMD EPYC), summing to 87 s.", "r²SCAN single point, 7 runs (spin-polarised): from 11 s (24 atoms, 96 k-points, light settings) to 24 s (24 atoms, 288 k-points) on 16 vCPUs (AMD EPYC), summing to 99 s.", "r²SCAN relaxation (12 atoms, 256 k-points, spin-polarised, 7 steps): 14 s on 16 vCPUs (AMD EPYC).", "r²SCAN single point with band energies, 3 runs (24 atoms, 288 k-points, spin-polarised): from 24 s (bands at 36 k-points) to 48 s (bands at 166 k-points) on 16 vCPUs (AMD EPYC), summing to 1.7 min.", "r²SCAN single point with band energies (24 atoms, 72 k-points, bands at 14 k-points, with the density of states on a finer mesh, spin-polarised): 1.7 min on 16 vCPUs (Intel Xeon).", "r²SCAN+SOC single point with band energies (24 atoms, 72 k-points, bands at 14 k-points, with a search for the band edges over many further k-points, with the density of states on a finer mesh): 7.9 min on 16 vCPUs (Intel Xeon).", "Together these used 3.6 vCPU-hours."]}}